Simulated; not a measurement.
{"title": "Selective deposition: binding and first reactions of MoF₆ [molybdenum hexafluoride] on 4H-SiC(0001), with one OH on each top Si atom", "notation": "A star marks what is bound to the surface.", "series": [{"series": "Selective deposition: MoF₆ [molybdenum hexafluoride] on each surface", "what_changes": "the surface"}, {"series": "Selective deposition: each precursor on 4H-SiC(0001), with one OH on each top Si atom", "what_changes": "the precursor"}], "method": {"slab": "The slab was cut from the bulk crystal, with 4 bilayers and an H-capped back. The lowest bilayer and its H are held. The best arrangements from annealing with the learned potential PET-MAD-S were at most 0.01 eV lower in DFT. For this record DFT relaxed all but the 36 held atoms of the slab's 132 (Si₄₈C₄₈H₂₄O₁₂), in a periodic cell of 10.65 by 10.65 Å at 120° (0.98 nm²) that is 30 Å high.", "dft": "Plane-wave PAW DFT, with a cutoff of 570 eV (around which the plane waves fade out), the Γ point alone, Gaussian smearing of 0.01 eV and a dipole correction. Each gas is one molecule in a box, at the same cutoff. Structures were converged on r²SCAN+rVV10's own forces, to 0.03 eV/Å unless a doubt says otherwise, by our optimiser, in which a learned potential only chooses the next point. Each energy is then a single point with a search for lower electronic states, magnetic ones included. The values in HSE06-D3(BJ), optB88-vdW and rev-vdW-DF2 are such single points on r²SCAN+rVV10's structures, and not those methods' own minima or saddles. ωB97M-V was run only where r²SCAN+rVV10 gives the slab a gap of over 1.2 eV in all the states concerned.", "search_for_poses": "Poses of the whole molecule were proposed by the learned potential PET-MAD-S 1.6.0 and another learned potential, from 240 starts and by brief heating. DFT relaxed 6 of the lowest. The bound state is the lowest that stayed whole, of those and of the reactions' own starts, and a lower one may exist.", "search_for_reactions": "The sorts of reaction were chosen by rule, from the molecule's groups and the face's sites. Each was searched with the potential PET-MAD (PET-MAD-S 1.6, learned from r²SCAN without spin), with D3(BJ) added, from many docked starts at a few sites of each kind and from the lowest poses, by climbing from half-made bonds and by driving them. A second search with a learned potential proposed further paths. DFT followed the likeliest paths of the likeliest sorts, going by their tops and by how firmly their products are held. A product is its own path's, and a lower one may lie at another site. No barrier was searched for between the gas, the bound state and a path's own start. A lower path, or another reaction altogether, may exist.", "warnings": "The optimiser's points go through the program's interface for dynamics, which can warn of a trajectory's energy whenever the search jumps to an unrelated structure. A real change of electronic state at a given structure shows against its single point, and is then listed as a doubt.", "states": "All of these are r²SCAN+rVV10's, unless a key names another method. An atom's number is its place in the cell, and a bonded neighbour is any atom within about 1.3 times the sum of the covalent radii, which at a saddle can be a mere contact. Energies count from the surface before the step, with any arriving gas far away. An imaginary wavenumber is from DFT's curvature along a direction that the optimiser's model gave, so its size is a lower limit. A slab's gap and edges are those of the whole thin slab at its k-points, surface states and underside included, so they aren't the material's own. Where a molecule has no bound empty level, its LUMO is a state of its box. The dipole is the whole cell's, and is positive where its positive end is on top. Lists of vibrations hold the other atoms still, and so can give a smaller imaginary one. Positions are those of the molecule and the atoms that hold it, with the vacuum along +z."}, "known_errors": ["This method's transition states missed our check against measurements: r²SCAN+rVV10 put 18 of 19, mostly of small molecules on silicon and metals, lower against the gas than experiments do, and was off by 0.38 eV on average (76% of their mean size, or 3.7 decades in a rate at 250 °C), and rev-vdW-DF2 by 0.30 eV (59%). A second check judged r²SCAN+rVV10's mean errors by pass marks that we fixed beforehand. Its measurements are mostly of small molecules, and its desorptions mostly of weakly bound ones, near 200 K. The 55 free-energy barriers to desorption from metals were 22% off, mostly too high, which passes, but is no better than guessing one value for all (rev-vdW-DF2 was 30% off, mostly too low, and misses). Without Au and Ag r²SCAN+rVV10's error is 32%, which would miss. The 31 on bare oxides and graphite were 18% off, which passes (rev-vdW-DF2 was 29% off, and misses). The 20 prefactors of desorption were 1.5 decades off, mostly too high, which only just passes, but is no better than guessing one value for all. The 16 free-energy barriers to a first reaction on metals were 26% off, mostly too low, which misses (rev-vdW-DF2 was 26% off, mostly too low, and misses). The 14 free-energy barriers to a layer's decomposition on metals were 51% off, mostly too high, which misses, and is no better than guessing one value for all (rev-vdW-DF2 was 50% off, and misses). The worst was four times too high, in a perfect layer that left its fragments no free site, and 3 more layers gave no value. The 10 chances that a precursor reacts at a collision were 4.2 decades off, too high in 8, which misses, and is no better than guessing one value for all (rev-vdW-DF2 was 4.0 decades off, too high in 8, and misses). About half of those references are our estimates from the dose that saturates a face, whereas the calculation is for its best site. The 12 chances that H₂ or CH₄ reacts at a collision with a metal were 1.6 decades off, too high in 12, which passes (rev-vdW-DF2 was 1.0 decades off, too high in 10, and passes). The 43 full layers' densities were 27% off, which misses. On metals the outcome was right for 42 of 43 molecules that react on heating, and 18 of 27 that leave whole, which misses. Another 5 of its slowest cases hadn't ended. No rate was checked for a precursor of Mo, Ru or Hf, on a native oxide, or for any precursor on a layer.", "In r²SCAN+rVV10, 39 bound states moved by 0.02 eV on average (1% of the binding), and by 0.2 eV at most. The tops of 34 fastest reactions moved by 0.11 eV (11% of the barrier): four were lower by 0.1 to 0.5 eV, and three were higher, the worst by 0.8 and 1.2 eV. Once a slower reaction's top fell by 0.5 eV, which made it the fastest. Both searches share their potentials and their rules for sites, so they can miss the same path.", "Outside the rates, energies are electronic ones, extrapolated to no smearing, with no zero-point, thermal or entropy terms and no spin–orbit coupling. They hold for this slab and coverage, and the slab's size wasn't varied for this case.", "The face is one ideal slab, without steps, defects or impurities other than any that its description names, and it carries one such molecule in each cell.", "These are calculated steps on ideal slabs, and no forecast of whether or where a film grows, even where the methods agree. A rule that we built on such steps called 22 of 50 published cases of selective deposition rightly (44%), where always saying “no selectivity” gets 25."], "doubts": ["The full, ordered layer is an idealised ending. It ends on a hexagonally stacked bilayer, which is one of this polytype's two sorts of terrace.", "Some of these results are doubtful; see the notes after them."], "binding": {"value": {"quantity": "adsorption energy, which is negative where it binds. With its sign turned it's the barrier to desorption, if none lies in the way of adsorption", "eV": {"r²SCAN+rVV10": -0.34, "HSE06-D3(BJ)": -0.27, "optB88-vdW": -0.39, "rev-vdW-DF2": -0.25}, "agreement": "The slab's 4 methods with dispersion agree on the sign, and span 0.14 eV, or 41% of r²SCAN+rVV10's value."}, "relaxed_poses_above_the_lowest_in_r²SCAN+rVV10_eV": "0.00, 0.00, 0.00, 0.00, 0.00, 0.01. These are the relaxations' own energies, before any search for a lower magnetic state.", "held_by": "1 hydrogen bond between its F and the face's H", "shortest_distances_Å": {"its F to the face's H": 2.16}, "states": {"the surface alone": {"bonded_neighbours_Å": {"H110": "O109 0.97", "H118": "O117 0.97"}, "bader_charges_e": {"H110": 0.63, "H118": 0.63}, "gap_eV": {"r²SCAN+rVV10": 2.78, "HSE06-D3(BJ)": 3.37}, "band_edges_from_the_vacuum_eV": {"r²SCAN+rVV10": {"highest_filled": -5.79, "lowest_empty": -3.0}, "HSE06-D3(BJ)": {"highest_filled": -6.28, "lowest_empty": -2.91}}, "dipole_e_Å": -0.86}, "the free molecule": {"bonded_neighbours_Å": {"Mo133": "F138 1.83, F139 1.83, F135 1.83, F137 1.83, F136 1.83, F134 1.83", "F135": "Mo133 1.83", "F137": "Mo133 1.83"}, "bader_charges_e": {"Mo133": 3.25, "F135": -0.54, "F137": -0.54}, "homo_lumo_gap_eV": {"r²SCAN+rVV10": 4.87, "HSE06-D3(BJ)": 6.23}}, "the bound molecule": {"bonded_neighbours_Å": {"H110": "O109 0.97", "H118": "O117 0.97", "Mo133": "F134 1.83, F139 1.83, F138 1.83, F135 1.84, F136 1.84, F137 1.84", "F135": "Mo133 1.84", "F137": "Mo133 1.84"}, "bader_charges_e": {"H110": 0.63, "H118": 0.64, "Mo133": 3.21, "F135": -0.56, "F137": -0.57, "sum over the atoms from the gas": -0.13}, "gap_eV": {"r²SCAN+rVV10": 0.02, "HSE06-D3(BJ)": 0.03}, "dipole_e_Å": -1.15}}, "vibrations": {"method": "r²SCAN+rVV10, harmonic, with imaginary wavenumbers written as negative", "moving_atoms": "HF6Mo", "zero_point_energy_less_the_reactants_eV": -0.02, "wavenumbers_per_cm": [3600, 900, 738, 724, 719, 687, 589, 508, 472, 269, 255, 253, 251, 249, 220, 133, 129, 124, 47, 43, 38, 17, 15, 12]}, "positions_Å": "O109 -2.56 4.70 16.91; H110 -3.37 5.04 17.33; O117 0.15 6.08 16.91; H118 -0.65 5.79 17.38; Mo133 -2.16 4.42 20.52; F134 -0.63 4.14 21.48; F135 -3.70 4.72 19.55; F136 -1.69 3.05 19.39; F137 -1.26 5.61 19.44; F138 -3.07 3.23 21.57; F139 -2.61 5.79 21.65"}, "notes_on_the_binding": ["HSE06-D3(BJ)'s values are less sure, since the program warned of the bound molecule (gap may close, unstable filling)."], "reactions": [{"sort": "exchange of its F with the face's O–H", "equation": "O–H* + MoF₆ → O–MoF₅* + HF", "outcome": "DFT joined no sound path from the reactants to the product. A proposed top converged to a saddle, which wasn't followed down, and is given as an approximate top. The products, and any doubts or notes on a saddle, are those of another path, which began past a higher top.", "doubts": ["Some of these results are doubtful; see the notes after them."], "clusters": "A value “on a cluster” is the slab's in HSE06-D3(BJ), plus the named method's less HSE06-D3(BJ)'s on CH8F6MoO2Si2, which is cut from each structure around the reacting atoms, with H on its 6 cut bonds. A gas is its own cluster. Those runs are the DFT code's, all-electron and scalar-relativistic, with the functionals in x2c-TZVPPall with added diffuse functions, and with no counterpoise correction. CCSD(T) is on restricted Hartree–Fock orbitals, with a frozen core and frozen natural orbitals, in x2c-TZVPPall, and MP2 adds the step to x2c-QZVPPall with diffuse functions, without extrapolating. Whatever the cluster leaves out, such as most of a molecule's binding by dispersion, stays the hybrid's. As a test of the cut, the change from r²SCAN+rVV10 to HSE06-D3(BJ) in the barrier differs by 0.03 eV between cluster and slab, or 18% of that value.", "values": [{"quantity": "barrier, from the bound molecule to the approximate top", "eV": {"r²SCAN+rVV10": 0.86, "HSE06-D3(BJ)": 1.01, "optB88-vdW": 1.01, "rev-vdW-DF2": 1.03}, "agreement": "The slab's 4 methods with dispersion span 0.17 eV, or 20% of r²SCAN+rVV10's value."}, {"quantity": "energy of the approximate top, from the reactants apart", "eV": {"r²SCAN+rVV10": 0.52, "HSE06-D3(BJ)": 0.74, "optB88-vdW": 0.63, "rev-vdW-DF2": 0.78}, "agreement": "The slab's 4 methods with dispersion agree on the sign, and span 0.26 eV, or 50% of r²SCAN+rVV10's value."}, {"quantity": "reaction energy with all the products on the surface, from the reactants apart", "eV": {"r²SCAN+rVV10": -0.44, "HSE06-D3(BJ)": -0.48, "optB88-vdW": -0.44, "rev-vdW-DF2": -0.25, "ωB97M-V on a cluster": -0.42}, "agreement": "The slab's 4 methods with dispersion agree on the sign, and span 0.23 eV, or 52% of r²SCAN+rVV10's value."}, {"quantity": "reaction energy with the by-product in the gas, from the reactants apart", "eV": {"r²SCAN+rVV10": 0.03, "HSE06-D3(BJ)": -0.1, "optB88-vdW": -0.01, "rev-vdW-DF2": 0.14, "ωB97M-V on a cluster": -0.02}, "agreement": "The slab's 4 methods with dispersion disagree on the sign, and span 0.24 eV."}, {"quantity": "desorption energy of the by-product, which includes the surface's relaxation afterwards, with no barrier searched for", "eV": {"r²SCAN+rVV10": 0.47, "HSE06-D3(BJ)": 0.38, "optB88-vdW": 0.42, "rev-vdW-DF2": 0.39, "ωB97M-V on a cluster": 0.4}, "agreement": "The slab's 4 methods with dispersion agree on the sign, and span 0.09 eV, or 19% of r²SCAN+rVV10's value."}], "notes": ["Where two minima follow each other on the path, the saddle between them wasn't located. They can differ in conformation or in bonding.", "CCSD(T) on a cluster gave no energy for the arriving gas. Its T₁ diagnostic of 0.026 is too large for one reference to be trusted."], "states": [{"state": "the approximate top", "lengths_Å": {"H124–F135": 2.25, "Mo133–O113": 2.06, "O123–H124": 0.98, "H114–O123": 1.24, "Mo133–F135": 1.88, "O113–H114": 1.2}, "bonded_neighbours_Å": {"O113": "H114 1.20, Si87 1.73, Mo133 2.06", "H114": "O113 1.20, O123 1.24", "O123": "H124 0.98, H114 1.24, Si92 1.70", "H124": "O123 0.98", "Mo133": "F134 1.81, F135 1.88, F138 1.88, F136 1.89, F139 1.90, F137 1.92, O113 2.06", "F135": "Mo133 1.88"}, "bader_charges_e": {"O113": -1.4, "H114": 0.64, "O123": -1.41, "H124": 0.67, "Mo133": 3.18, "F135": -0.57}, "gap_eV": {"r²SCAN+rVV10": 0.75, "HSE06-D3(BJ)": 1.46}, "dipole_e_Å": -1.45}, {"state": "the path's end", "is": "a minimum", "energy_eV": -0.44, "lengths_Å": {"H124–F135": 0.97, "Mo133–O113": 1.84, "O123–H124": 2.88, "H114–O123": 0.97, "Mo133–F135": 3.9, "O113–H114": 3.95}, "bonded_neighbours_Å": {"O113": "Si87 1.72, Mo133 1.84", "H114": "O123 0.97", "O123": "H114 0.97, Si92 1.63", "H124": "F135 0.97", "Mo133": "F138 1.82, F139 1.83, F134 1.85, F136 1.85, F137 1.88, O113 1.84", "F135": "H124 0.97"}, "bader_charges_e": {"O113": -1.24, "H114": 0.63, "O123": -1.46, "H124": 0.73, "Mo133": 3.17, "F135": -0.77}, "gap_eV": {"r²SCAN+rVV10": 0.7, "HSE06-D3(BJ)": 1.43}, "dipole_e_Å": -1.48}, {"state": "the surface after the step", "is": "a minimum", "lengths_Å": {"Mo133–O113": 1.84, "H114–O123": 0.97, "O113–H114": 3.94}, "bonded_neighbours_Å": {"O113": "Si87 1.72, Mo133 1.84", "H114": "O123 0.97", "O123": "H114 0.97, Si92 1.64", "Mo133": "F138 1.82, F139 1.83, F134 1.85, F136 1.86, F137 1.88, O113 1.84"}, "bader_charges_e": {"O113": -1.24, "H114": 0.63, "O123": -1.45, "Mo133": 3.17}, "gap_eV": {"r²SCAN+rVV10": 0.6, "HSE06-D3(BJ)": 1.31}, "band_edges_from_the_vacuum_eV": {"r²SCAN+rVV10": {"highest_filled": -6.65, "lowest_empty": -6.05}, "HSE06-D3(BJ)": {"highest_filled": -7.15, "lowest_empty": -5.83}}, "dipole_e_Å": -1.33}], "vibrations_at_its_top": {"method": "r²SCAN+rVV10, harmonic, with imaginary wavenumbers written as negative", "moving_atoms": "H5F6MoO2", "zero_point_energy_less_the_reactants_eV": -0.08, "wavenumbers_per_cm": [3611, 3584, 3509, 3411, 1677, 1228, 952, 929, 922, 817, 788, 725, 682, 663, 652, 637, 623, 603, 588, 537, 528, 520, 459, 436, 407, 371, 368, 358, 326, 305, 286, 247, 224, 171, 139, 130, 100, 83, 73, 72, 32, -477]}, "positions_Å": {"the approximate top": "Si87 -5.36 9.21 15.32; Si92 -8.00 7.70 15.16; O113 -5.71 9.04 17.01; H114 -6.76 8.46 17.01; O123 -7.81 7.82 16.85; H124 -8.55 8.22 17.35; Mo133 -5.54 9.14 19.06; F134 -5.32 9.12 20.86; F135 -7.42 9.21 19.03; F136 -6.19 7.36 19.13; F137 -4.03 7.95 18.96; F138 -6.03 10.95 19.25; F139 -4.00 10.18 18.69", "the surface after the step": "Si87 -5.33 9.24 15.29; Si92 -8.00 7.67 15.25; O113 -5.35 9.28 17.02; H114 -8.72 7.28 17.31; O123 -7.91 7.58 16.88; Mo133 -5.38 9.35 18.85; F134 -5.26 9.38 20.70; F136 -4.25 7.88 18.97; F137 -3.87 10.46 18.93; F138 -6.84 8.29 19.08; F139 -6.39 10.87 18.99"}, "notes_on_the_results": {"doubts": ["Its saddle is DFT's version of a proposed path's top, and wasn't joined to the reactants and the product, so a higher one may lie on the way."]}}], "rates": {"about": "Rates are by transition-state theory, from each named method's energies on r²SCAN+rVV10's structures, with a value for each temperature. The spread is the range of the methods' logarithms. rev-vdW-DF2 and optB88-vdW are close kin, so their agreement shows little. Gases are ideal, with their translation, rigid rotation, symmetry number and spin. Calculated vibrations are r²SCAN+rVV10's harmonic ones, of the whole molecule and of the surface's light atoms that it engages. A small imaginary one counts as real, and any under 50 cm⁻¹ is raised to that. Every site is taken to cover 0.2 nm², to match the calculated one, to ignore its neighbours and to trap each molecule that strikes it while it's empty. Desorption follows from that by detailed balance. “At once” marks a constant over kT/h, about 10¹³ s⁻¹, where this theory fails and no spread is given. A reaction's rate is how fast an unreacted site is converted for good, if that were its only reaction. A product can fall back until its by-product leaves, or until a further step uses it up, which is assumed to take a second. Only the time that a site spends unreacted is counted, so a rate can exceed that step's. The rate includes the wait for a molecule, so it can't exceed the collisions, and methods that all reach that limit may still differ on the barrier. Tunnelling, other conformers and a weakly bound molecule's free gliding are left out, so the spread isn't the whole error. These are single steps on an ideal face, and not rates of growth.", "celsius": [150, 250, 350, 450], "gas_pressure_Pa": 10, "log10_collisions_with_a_site_per_second": [4.2, 4.2, 4.2, 4.1], "the_whole_molecule": {"vibrations": "calculated", "entropy_of_adsorption_J_per_mol_K_at_250_C_and_1_bar": -130, "desorption": {"log10_prefactor_per_second_at_250_C": 14.8, "arrhenius_activation_energy_eV_at_250_C": {"r²SCAN+rVV10": 0.24, "optB88-vdW": 0.29}, "log10_rate_constant_per_second": {"r²SCAN+rVV10": [11.9, 12.5, 12.8, 13.0], "rev-vdW-DF2": [12.9, "at once", "at once", "at once"], "optB88-vdW": [11.3, 12.0, 12.4, 12.7], "HSE06-D3(BJ)": [12.7, "at once", "at once", "at once"], "spread": [1.6, null, null, null]}}, "log10_share_of_sites_taken_if_it_did_not_react": {"r²SCAN+rVV10": [-7.6, -8.2, -8.6, -8.9], "rev-vdW-DF2": [-8.7, -9.1, -9.4, -9.5], "optB88-vdW": [-7.1, -7.8, -8.3, -8.6], "HSE06-D3(BJ)": [-8.4, -8.9, -9.2, -9.4], "spread": [1.6, 1.3, 1.1, 0.9]}}, "reactions": [{"equation": "O–H* + MoF₆ → O–MoF₅* + HF", "note": "An approximate top stands in for its transition state, so its rate is rough.", "vibrations": "calculated", "over_its_transition_state_from_the_bound_molecule": {"log10_prefactor_per_second_at_250_C": 9.8, "arrhenius_activation_energy_eV_at_250_C": {"r²SCAN+rVV10": 0.75, "rev-vdW-DF2": 0.92, "optB88-vdW": 0.9, "HSE06-D3(BJ)": 0.9}, "log10_rate_constant_per_second": {"r²SCAN+rVV10": [0.9, 2.6, 3.8, 4.6], "rev-vdW-DF2": [-1.1, 1.0, 2.4, 3.4], "optB88-vdW": [-0.9, 1.2, 2.6, 3.6], "HSE06-D3(BJ)": [-0.9, 1.2, 2.6, 3.6], "spread": [2.0, 1.6, 1.4, 1.2]}}, "log10_reverse_rate_constant_per_second": {"r²SCAN+rVV10": [1.1, 3.1, 4.5, 5.5], "rev-vdW-DF2": [0.3, 2.5, 3.9, 5.0], "optB88-vdW": [-0.1, 2.2, 3.7, 4.8], "HSE06-D3(BJ)": [-2.0, 0.6, 2.4, 3.7], "spread": [3.1, 2.5, 2.1, 1.8]}, "desorption_of_its_by_product": {"log10_prefactor_per_second_at_250_C": 15.7, "arrhenius_activation_energy_eV_at_250_C": {"r²SCAN+rVV10": 0.41, "rev-vdW-DF2": 0.33, "optB88-vdW": 0.36, "HSE06-D3(BJ)": 0.32}, "log10_rate_constant_per_second": {"r²SCAN+rVV10": [10.8, 11.8, 12.4, 12.8], "rev-vdW-DF2": [11.8, 12.5, 13.0, "at once"], "optB88-vdW": [11.4, 12.2, 12.8, 13.2], "HSE06-D3(BJ)": [11.9, 12.7, "at once", "at once"], "spread": [1.1, 0.9, null, null]}}, "log10_chance_that_a_colliding_molecule_reacts_before_it_leaves": {"r²SCAN+rVV10": [-11.0, -9.8, -9.0, -8.4], "rev-vdW-DF2": [-14.0, -12.3, -11.1, -10.2], "optB88-vdW": [-12.2, -10.8, -9.9, -9.2], "HSE06-D3(BJ)": [-13.5, -11.9, -10.8, -9.9], "spread": [3.0, 2.5, 2.1, 1.8]}, "log10_rate_per_site_per_second": {"r²SCAN+rVV10": [-6.7, -5.6, -4.9, -4.3], "rev-vdW-DF2": [-9.8, -8.1, -7.0, -6.1], "optB88-vdW": [-8.0, -6.6, -5.7, -5.0], "HSE06-D3(BJ)": [-9.3, -7.7, -6.6, -5.8], "spread": [3.1, 2.5, 2.1, 1.8]}}]}, "notes_on_the_results": {"doubts": ["In r²SCAN+rVV10 the bound molecule closes the slab's gap, so part of an electron has probably moved between them, and the binding may depend more than usual on the cell and the functional."]}, "run_times": ["placing of the adsorbate's starts, by geometry alone: 3 s on 4 vCPUs (AMD EPYC).", "relaxations with a learned potential, and not DFT, 2 runs (139 atoms): 1 to 33 s each on one shared H100.", "anneals by molecular dynamics, and relaxations with a learned potential, and not DFT, 2 runs (137 to 139 atoms): 36 to 43 s each on one shared H100.", "search for poses with the learned potential PET-MAD-S 1.6.0 and D3 (139 atoms): 1,272 s on 16 vCPUs (AMD EPYC).", "r²SCAN+rVV10 relaxation, with the learned potential PET-MAD choosing the steps, 11 runs (132 to 139 atoms): 41 to 363 s each on 16 vCPUs (AMD EPYC, Intel Xeon).", "r²SCAN+rVV10 single point, with a search for lower electronic states, 12 runs (132 to 139 atoms): 46 to 1,111 s each on 16 vCPUs (AMD EPYC, Intel Xeon).", "r²SCAN+rVV10 relaxation of a molecule in the DFT code, with the learned potential PET-MAD choosing the steps, 2 runs (2 to 7 atoms): 24 to 32 s each on 8 vCPUs (AMD EPYC).", "r²SCAN+rVV10 single point of a molecule in the DFT code, with a search for lower electronic states, 2 runs (2 to 7 atoms): 21 to 32 s each on 8 vCPUs (AMD EPYC).", "search for the step's paths with the learned potential PET-MAD and D3(BJ) (139 atoms): 2,565 s on 16 vCPUs (Intel Xeon).", "first guesses at the step's saddles with the learned potential PET-MAD and D3(BJ) (139 atoms): 417 s on 16 vCPUs (AMD EPYC).", "searches for saddles and their ends with a learned potential, and not DFT, 3 runs (139 atoms): 29 to 207 s each on one shared H100.", "turning groups about their bonds, with no energies: 4 s on 4 vCPUs (AMD EPYC).", "checks of the proposed structures with the learned potential PET-MAD and D3(BJ) (139 atoms): 203 s on 8 vCPUs (AMD EPYC).", "r²SCAN+rVV10 search for saddles and their ends in the DFT code, with the learned potential PET-MAD choosing the steps (139 atoms): 1,181 s on 32 vCPUs (AMD EPYC).", "rev-vdW-DF2 single point of a molecule in the DFT code, with a search for lower electronic states, 2 runs (2 to 7 atoms): 16 to 21 s each on 8 vCPUs (AMD EPYC).", "optB88-vdW single point of a molecule in the DFT code, with a search for lower electronic states, 2 runs (2 to 7 atoms): 19 to 52 s each on 8 vCPUs (AMD EPYC, Intel Xeon).", "HSE06-D3(BJ) single point of a molecule in the DFT code, with a search for lower electronic states (7 atoms): 9 s on one H200.", "HSE06-D3(BJ) single point of a molecule in the DFT code, with a search for lower electronic states (2 atoms): 51 s on 8 vCPUs (Intel Xeon).", "rev-vdW-DF2 single point, with a search for lower electronic states, 3 runs (132 to 139 atoms): 39 to 153 s each on 16 vCPUs (AMD EPYC, Intel Xeon).", "optB88-vdW single point, with a search for lower electronic states, 3 runs (132 to 139 atoms): 62 to 471 s each on 16 vCPUs (AMD EPYC, Intel Xeon).", "HSE06-D3(BJ) single point, with a search for lower electronic states, 3 runs (132 to 139 atoms): 135 to 2,436 s each on 16 vCPUs (AMD EPYC, Intel Xeon).", "rev-vdW-DF2 single points on 5 structures in the DFT code, with a search for lower electronic states (139 atoms): 187 s on 16 vCPUs (AMD EPYC).", "optB88-vdW single points on 5 structures in the DFT code, with a search for lower electronic states (139 atoms): 394 s on 16 vCPUs (AMD EPYC).", "HSE06-D3(BJ) single points on 5 structures in the DFT code, with a search for lower electronic states (139 atoms): 749 s on 16 vCPUs (AMD EPYC).", "r²SCAN+rVV10 force constants by finite differences in the DFT code, 12 runs (132 to 139 atoms): 60 to 1,147 s each on 16 vCPUs (AMD EPYC, Intel Xeon).", "r²SCAN+rVV10 force constants by finite differences in the DFT code, 2 runs (2 to 7 atoms): 111 to 161 s each on 8 vCPUs (AMD EPYC, Intel Xeon).", "single points of a molecule or a capped cluster in HSE06-D3(BJ), ωB97M-V, r²SCAN+rVV10, in a triple-zeta basis, in the DFT code, 8 runs (2 to 20 atoms): 7 to 105 s each on 8 vCPUs (AMD EPYC, Intel Xeon).", "CCSD(T) of a molecule or a capped cluster in a triple-zeta basis, with MP2 in a quadruple-zeta one, in the DFT code, 2 runs (2 to 13 atoms): 8 to 148 s each on 8 vCPUs (Intel Xeon).", "CCSD(T) of a molecule or a capped cluster in a triple-zeta basis, with MP2 in a quadruple-zeta one, in the DFT code (7 atoms): 37 s on 16 vCPUs (AMD EPYC).", "CCSD(T) of a molecule or a capped cluster in a triple-zeta basis, with MP2 in a quadruple-zeta one, in the DFT code, 5 runs (18 to 20 atoms): 60 to 112 s each on 32 vCPUs (AMD EPYC).", "r²SCAN+rVV10 search for saddles and their ends in the DFT code, with the learned potential PET-MAD choosing the steps, 2 runs (139 atoms): 800 to 954 s each on 16 vCPUs (AMD EPYC)."]}